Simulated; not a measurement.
{"formula": "YScO2Te", "space_group": "P2_1/m", "property": "Seebeck coefficient against doping and temperature", "of": {"carriers": "holes"}, "method": {"name": "Boltzmann equation at a constant relaxation time, on r²SCAN's bands with spin–orbit coupling", "program": "The DFT code and BoltzTraP2 26.3.1", "known_error": "In our only tests with gaps over 1 eV in r²SCAN, on three oxides and TiCoSb, whose gaps reach 2.2 eV, it fell short of all 14 measured coefficients, typically by a third."}, "notes": ["BoltzTraP2 interpolated the bands from 522 k-points that symmetry leaves distinct, and misses further points near the edges by about 1 meV.", "Each mass is that of one parabolic band with as many holes and the same conductivity or Seebeck coefficient.", "While one sign of carrier conducts, the coefficient depends on how the relaxation time changes with energy, and not on its length. The second set of values has scattering in proportion to the density of states, which in doped crystals missed measurements by more, nearly always falling short, and sometimes had the wrong sign.", "The highest power factor is sought among the dopings of 10¹⁷ to 10²¹ per cm³ that give the coefficient the carriers' own sign, and leave the Fermi level within 0.5 eV of the gap.", "Doping only moves the Fermi level in the static crystal's bands, which is crude at 10²¹ per cm³. Phonon drag and polarons are left out, and whether the crystal can be so doped or so heated isn't calculated.", "The remaining notes are on the crystal's structure and ground state.", "The gap in r²SCAN is typically 20 to 30% too narrow, by our tests."], "caution": "Some of these results are doubtful; see the notes after them.", "structure": {"cell": {"a": 6.634, "b": 3.987, "c": 7.454, "beta": 108.28}, "sites": [["Y", "2e", 0.177, 0.25, 0.4276], ["Sc", "2e", 0.1423, 0.25, 0.9147], ["O", "2e", 0.982, 0.25, 0.6309], ["O", "2e", 0.9812, 0.25, 0.1092], ["Te", "2e", 0.5409, 0.25, 0.2455]], "relaxed_in": "r²SCAN", "starting_structure": "a calculated one from the Alexandria database"}, "values": {"net_doping_per_cm3": [1e+18, 1e+19, 1e+20, 1e+21], "seebeck_coefficient_microvolt_per_K": {"300 K": [504, 309, 137, 28], "600 K": [598, 401, 211, 53], "900 K": [645, 448, 252, 74]}, "seebeck_coefficient_with_scattering_by_density_of_states_microvolt_per_K": {"300 K": [439, 246, 89, 27], "600 K": [542, 345, 164, 50], "900 K": [601, 404, 215, 67]}, "seebeck_coefficient_by_axis_microvolt_per_K": {"best conducting": {"300 K": [507, 312, 140, 31], "600 K": [603, 406, 216, 57], "900 K": [651, 453, 258, 78]}, "second": {"300 K": [492, 296, 124, 6], "600 K": [576, 379, 187, 16], "900 K": [615, 417, 221, 36]}, "third": {"300 K": [492, 297, 120, 8], "600 K": [574, 376, 185, 14], "900 K": [612, 416, 220, 27]}}, "conductivity_over_relaxation_time_1e18_per_ohm_m_s": {"300 K": [0.053, 0.53, 5.0, 38], "600 K": [0.048, 0.48, 4.6, 37], "900 K": [0.044, 0.44, 4.3, 35]}, "conductivity_over_relaxation_time_by_axis_1e18_per_ohm_m_s": {"best conducting": {"300 K": [0.13, 1.3, 12, 100], "600 K": [0.12, 1.2, 12, 98], "900 K": [0.11, 1.1, 11, 94]}, "second": {"300 K": [0.028, 0.27, 2.4, 11], "600 K": [0.022, 0.22, 2.0, 9.9], "900 K": [0.018, 0.18, 1.6, 9.0]}, "third": {"300 K": [0.0042, 0.041, 0.36, 1.7], "600 K": [0.0032, 0.032, 0.29, 1.5], "900 K": [0.0026, 0.026, 0.24, 1.3]}}, "undoped_seebeck_coefficient_microvolt_per_K": {"900 K": 216}, "undoped_seebeck_coefficient_with_scattering_by_density_of_states_microvolt_per_K": {"900 K": 344}, "undoped_seebeck_coefficient_by_axis_microvolt_per_K": {"best conducting": {"900 K": 646}, "second": {"900 K": -484}, "third": {"900 K": -646}}, "undoped_conductivity_over_relaxation_time_1e18_per_ohm_m_s": {"900 K": 0.00068}, "undoped_conductivity_over_relaxation_time_by_axis_1e18_per_ohm_m_s": {"best conducting": {"900 K": 0.0013}, "second": {"900 K": 0.00051}, "third": {"900 K": 0.00023}}, "undoped_carriers_of_each_sign_per_cm3": {"900 K": 9400000000000000.0}, "fermi_level_below_the_valence_band_top_eV": {"300 K": [-0.08, -0.02, 0.06, 0.28], "600 K": [-0.23, -0.11, 0.03, 0.28], "900 K": [-0.4, -0.22, -0.03, 0.28]}, "conductivity_mass_in_electron_masses": {"300 K": [0.53, 0.53, 0.56, 0.74], "600 K": [0.59, 0.59, 0.61, 0.77], "900 K": [0.64, 0.64, 0.66, 0.81]}, "seebeck_mass_in_electron_masses": {"300 K": [1.1, 1.1, 1.2, 0.95], "600 K": [1.1, 1.1, 1.1, 0.89], "900 K": [1.1, 1.1, 1.1, 0.85]}, "highest_power_factor_over_relaxation_time_1e10_W_per_m_K2_s": {"300 K": 9.5, "600 K": 23, "900 K": 33}, "doping_at_that_power_factor_per_cm3": {"300 K": 1e+20, "600 K": 2e+20, "900 K": 3e+20}, "seebeck_coefficient_at_that_power_factor_microvolt_per_K": {"300 K": 130, "600 K": 156, "900 K": 169}, "gap_of_these_bands_eV": 1.54}, "ground_state": {"method": "r²SCAN", "program": "dft", "energy_above_hull_meV_per_atom": 4, "magnetic_order": "none"}, "notes_on_the_results": {"notes": ["The bands have a gap of 1.54 eV, against a gap of 1.63 eV without spin–orbit coupling.", "Within 0.3 eV of their top, the valence bands have maxima at Γ (one valley).", "The undoped values hang on the gap, and the coefficient above all on the assumption that electrons and holes have the same relaxation time. At 900 K they hold only for a perfect crystal, since a real one's defects can outnumber so few carriers. At 300 and 600 K the gap is too wide for the sums to give them.", "The values without an axis are for grains of all orientations side by side. In so low a symmetry the axes are the conductivity's principal ones, which are found anew at each doping and temperature. It can conduct under 5% as well along the third as it does at best, so the coefficient there is of little use."]}, "run_times": {"this_property": ["r²SCAN+SOC single point with band energies, 3 runs (10 atoms, 50 k-points): from 21 s (bands at 64 k-points) to 78 s (bands at 241 k-points) on 16 vCPUs (Intel Xeon), summing to 2.7 min.", "BoltzTraP2, band interpolation and Boltzmann transport (10 atoms, 9 bands, 522 irreducible k-points): 6 s on 4 vCPUs (AMD EPYC).", "BoltzTraP2, band interpolation and search for valleys (10 atoms, 9 bands, 522 irreducible k-points): 3 s on 4 vCPUs (AMD EPYC).", "Together these used 44 vCPU-minutes."]}}